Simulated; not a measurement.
{"formula": "MnPd5Ag2", "space_group": "I4/mmm", "property": "optical response and colour of a metal", "method": {"name": "r²SCAN", "program": "dft", "known_error": "In our tests on 21 metals, its reflectance near 633 nm missed the measured one by 4 percentage points in the median, but by 19 to 28 in copper, TiN and AuAl₂, and in an earlier test by 38 in VN."}, "notes": ["The spectrum is that of independent particles, without local fields or spin–orbit coupling. The free electrons' damping isn't calculated, but taken as 0.1 eV. The transitions between bands are smeared by 0.1 eV, and their lifetimes, which would smooth peaks and dips, are left out.", "A reflectance is a flat surface's at normal incidence, and the colour is that of its mirror reflection in daylight. They and ε are means over polarisations. The film is free-standing and has that mean ε, and the sunlight is AM1.5G. The sphere is far smaller than the wavelength, and a value for a range is a mean over photon energy.", "r²SCAN puts the filled d bands of Ag too high, so any transitions from them begin too low, in a true metal by some tenths of an eV. These are the figures of the magnetic order that is given, and can change much with that order. The plasma energy and colour can be far off if the moments are false.", "The lowest plasmon is taken as the first energy at which ε₁ rises through zero with an ε₂ under 2, or under 5 if that zero is sharp.", "The remaining notes are on the crystal's structure and ground state.", "r²SCAN can give a metal moments that are too large, or that the real one lacks, and can choose the wrong order."], "caution": "The crystal's structure or ground state is in some doubt; see the notes after the results.", "structure": {"cell": {"a": 3.954, "c": 15.808}, "sites": [["Mn", "2a", 0, 0, 0], ["Pd", "2b", 0, 0, 0.5], ["Pd", "8g", 0, 0.5, 0.1202], ["Ag", "4e", 0, 0, 0.2502]], "relaxed_in": "r²SCAN", "starting_structure": "a calculated one from the Alexandria database"}, "values": {"unscreened_plasma_energy_of_free_electrons_eV": 5.51, "least_unscreened_plasma_energy_over_polarisations_eV": 5.14, "polarisation_of_plasmon_and_onset": "none, as they are those of the mean ε", "lowest_plasmon_eV": null, "interband_onset_eV": null, "reflectance_percent": {"450 nm": 59, "550 nm": 58, "633 nm": 63, "650 nm": 64}, "permittivity_at_633_nm": {"ε1": -8.4, "ε2": 20}, "interband_ε2": {"0.5 eV": 41, "0.75 eV": 36, "1 eV": 36, "1.25 eV": 29, "1.5 eV": 25, "2 eV": 19, "3 eV": 11, "5 eV": 4.7}, "plasmonic_quality_−ε1/ε2_at_633_nm": 0.43, "colour_CIELAB": {"L*": 81, "a*": 3, "b*": 1, "C*": 3}, "sunlight_absorbed_by_an_opaque_piece_percent": 35, "daylight_through_a_10_nm_film_percent": 24, "width_of_hyperbolic_range_eV": 0.0, "absorption_of_a_small_sphere_in_water_um2_per_um3": {"400 to 700 nm": 17, "700 to 1350 nm": 4.7}, "mean_interband_ε2_from_800_to_2500_nm": 33}, "ground_state": {"method": "r²SCAN", "program": "dft", "energy_above_hull_meV_per_atom": 8, "magnetic_order": "ferromagnetic", "kind_of_order_is_decided_in_this_method": false}, "notes_on_the_results": {"notes": ["The free electrons' plasma energy is 5.51 eV (5.7 across c and 5.1 along c). The mean ε₁ first rises through zero at 7.45 eV, but with an ε₂ of 2.1 that is too damped to count as a plasmon. With such a loss a zero counts only if its width is under a fifth of its energy, and this one's width is 3.91 eV. The mean ε has no plasmon up to 24 eV.", "The mean ε₂ of the transitions between bands is already over 1 at 0.3 eV, the lowest energy that is looked at, so no onset is given.", "The absorption of a small sphere of it in water has no strong, clear peak between 0.5 and 5 eV, but rises to 107 μm² per μm³ by 5 eV. The sphere's plasmon needs ε₁ near −3.5 and a small ε₂.", "The remaining notes are on the crystal's structure and ground state.", "The magnetic order is undecided, since the lowest states are too close to rank with confidence."]}, "run_times": {"this_property": ["r²SCAN single point with independent-particle optics (8 atoms, 1,600 k-points, 143 bands, k·p interpolation between the k-points, spin-polarised): 1.8 min on 16 vCPUs (AMD EPYC)."]}}